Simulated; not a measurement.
{"formula": "MgZnSe2", "space_group": "P-4m2", "property": "band gap under pressure", "method": {"name": "r²SCAN+rVV10, from cells of slightly less and more volume with the shape and atoms relaxed, at 0 K", "program": "dft", "known_error": "In our tests of r²SCAN on nine mostly stiff crystals without moments, the gap's dE/d ln V was on average 1.0 eV from the measured one and its dE/dP 7 meV per GPa, though a soft crystal's error per GPa can be many times that."}, "notes": ["The remaining notes are on the crystal's structure and ground state.", "The gap in r²SCAN+rVV10 is typically 20 to 30% too narrow, by our tests."], "caution": "The crystal's structure or ground state is in some doubt; see the notes after the results.", "values": {"gap_slope_with_pressure_meV_per_GPa": 69.8, "gap_slope_with_log_volume_eV": -4.08, "least_direct_gap_slope_with_log_volume_eV": -4.08, "hydrostatic_bulk_modulus_GPa": 58.5}, "structure": {"cell": {"a": 4.08, "c": 5.817}, "sites": [["Mg", "1a", 0, 0, 0], ["Zn", "1c", 0.5, 0.5, 0.5], ["Se", "2g", 0, 0.5, 0.2629]], "relaxed_in": "r²SCAN+rVV10", "starting_structure": "an ordered model of a disordered alloy, made by putting other elements into a structure from the Materials Project or the Crystallography Open Database and relaxing it with the learned potential PET-OMat"}, "ground_state": {"method": "r²SCAN+rVV10", "program": "dft", "energy_above_hull_meV_per_atom": 30, "band_gap_eV": 2.43, "magnetic_order": "none"}, "notes_on_the_results": {"notes": ["With 2% less and more volume (steps of 0.02 in ln V), and the shape and atoms relaxed, the pressure changes by +1.22 and −1.12 GPa, which is a bulk modulus of 58.5 GPa. Each 1% of volume changes a by 0.35% and c by 0.30%.", "The r²SCAN+rVV10 gap changes by +82 meV when squeezed and by −81 meV when stretched, so dE/d ln V is −4.08 eV and dE/dP is 69.8 meV per GPa.", "The gap stays direct, so the least direct gap has nearly the same slope.", "The remaining notes are on the crystal's structure and ground state.", "Another structure of this formula, one from Alexandria in space group Pna2_1, lies 6 meV per atom below the crystal."]}, "run_times": {"this_property": ["r²SCAN+rVV10 relaxation in a fixed cell, 5 runs (4 atoms, 392 k-points): from 9 s (1 step) to 14 s (2 steps) on 4 vCPUs (AMD EPYC), summing to 51 s.", "r²SCAN+rVV10 single point with band energies, 3 runs (4 atoms, 96 k-points, bands at 64 k-points): 7 to 8 s each on 4 vCPUs (AMD EPYC), summing to 23 s.", "Together these used 4.9 vCPU-minutes."]}}